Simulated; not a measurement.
{"formula": "Ca2Ni3Ge2", "space_group": "Pmma", "property": "electric field gradients and quadrupole couplings", "method": {"name": "r²SCAN", "program": "our DFT code", "known_error": "In our tests on 74 crystals, 83 quadrupole couplings of various elements lay typically 10% from the measured ones, and within 25% four times in five, though small ones can be far off."}, "notes": ["The gradients are for atoms at rest. Vzz is the tensor's principal value of largest size. A coupling is the size of eQVzz/h, for the isotope's tabulated quadrupole moment Q (Stone, IAEA, INDC(NDS)-0833, 2021). A site's number counts its element's sites in the structure's order."], "caution": "Some of these results are doubtful; see the notes after them.", "values": {"sites": {"Ca1": {"Vzz_1e21_V_per_m2": 3.63, "asymmetry": 0.69, "Vzz_axis": "at 69° to its shortest bond (to Ge)", "isotope": "43Ca", "quadrupole_coupling_size_MHz": 3.59, "highest_NQR_line_MHz": 0.73}, "Ca2": {"Vzz_1e21_V_per_m2": 3.7, "asymmetry": 0.14, "Vzz_axis": "along b", "isotope": "43Ca", "quadrupole_coupling_size_MHz": 3.65, "highest_NQR_line_MHz": 0.78}, "Ni1": {"Vzz_1e21_V_per_m2": 1.89, "asymmetry": 0.54, "isotope": "61Ni", "quadrupole_coupling_size_MHz": 7.41, "highest_NQR_line_MHz": 3.88}, "Ni2": {"Vzz_1e21_V_per_m2": -2.85, "asymmetry": 0.93, "isotope": "61Ni", "quadrupole_coupling_size_MHz": 11.2, "highest_NQR_line_MHz": 6.32}, "Ge1": {"Vzz_1e21_V_per_m2": -11.3, "asymmetry": 0.92, "isotope": "73Ge", "quadrupole_coupling_size_MHz": 53.7, "highest_NQR_line_MHz": 8.31}, "Ge2": {"Vzz_1e21_V_per_m2": 7.79, "asymmetry": 0.55, "isotope": "73Ge", "quadrupole_coupling_size_MHz": 36.9, "highest_NQR_line_MHz": 6.0}}}, "structure": {"cell": {"a": 8.975, "b": 3.975, "c": 6.99}, "sites": [["Ca", "2a", 0, 0, 0], ["Ca", "2f", 0.25, 0.5, 0.3304], ["Ni", "2e", 0.25, 0, 0.6828], ["Ni", "4j", 0.0744, 0.5, 0.6525], ["Ge", "2c", 0, 0, 0.5], ["Ge", "2f", 0.25, 0.5, 0.8961]], "relaxed_in": "r²SCAN", "starting_structure": "a calculated one from the Materials Project"}, "ground_state": {"method": "r²SCAN", "program": "our DFT code", "energy_above_hull_meV_per_atom": 0, "magnetic_order": "none"}, "notes_on_the_results": {"notes": ["The gradient at Ni1 and Ni2 is less sure than the known error says. In our repeats of gradients over 0.3 × 10²¹ V/m² that passed our other checks, our DFT code's and VASP's sizes differed by over a quarter at 17 of 48 sites of Ni and 12 of 44 of Ir, against 4% of all others.", "At Ni1, Ni2, Ge1 and Ge2, a coarser mesh of k-points may change the gradient by up to a quarter, or by 0.04 × 10²¹ V/m² where it is small.", "Where the asymmetry is near 1, Vzz's sign and axis say little."]}, "run_times": {"this_property": ["Our DFT code, r²SCAN single point with electric field gradients, 2 runs (14 atoms): 12 s (360 k-points) and 23 s (770 k-points) on 16 vCPUs (AMD EPYC)."]}}